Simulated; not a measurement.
{"material": "amorphous Al₇₅Sr₁₅La₁₀ oxynitride with 36% N", "nominal_atomic_percent": {"Al": 33.97, "La": 4.53, "N": 19.69, "O": 35.01, "Sr": 6.79}, "how_its_cells_were_made": "The learned potential PET-MAD-S 1.6 cooled 6 melts of about 99 atoms (starting temperature 3500 to 3800 K) at 76 to 84 K/ps, with its pressure corrected to DFT's, to 45% of their starting temperature, and then to 300 K in a few ps. VASP, in r²SCAN+rVV10 without spin, then relaxed each glass's atoms and volume at 0 K. Springs kept the hot anions from pairing. So fast a quench leaves more disorder than a real glass has, and the composition may really crystallise or unmix.", "cell": "Number 6 of 6. One cell's values scatter about the glass's.", "atoms_in_the_cell": {"Al": 35, "La": 5, "N": 20, "O": 36, "Sr": 6}, "structure": {"method": "A learned potential's quench, last relaxed in r²SCAN+rVV10 by our DFT code.", "cubic_cell_side_angstrom": 10.953, "positions_angstrom": {"Al": [[0.84, 10.21, 9.93], [7.09, 2.93, 8.85], [1.52, 9.26, 6.84], [2.46, 3.41, 6.25], [4.0, 4.14, 4.3], [6.44, 2.78, 3.46], [7.74, 2.56, 0.58], [2.04, 7.92, 9.72], [8.31, 2.0, 5.61], [5.46, 8.21, 2.94], [9.18, 4.94, 10.27], [4.63, 7.6, 10.82], [5.08, 1.51, 7.01], [8.63, 0.93, 2.39], [0.47, 10.93, 2.63], [7.45, 7.8, 0.58], [7.9, 0.26, 7.42], [8.43, 7.0, 3.6], [1.88, 4.75, 2.19], [3.8, 6.79, 5.73], [10.81, 5.12, 8.04], [1.27, 4.67, 10.37], [0.32, 0.97, 5.95], [10.17, 4.07, 6.03], [7.35, 5.41, 1.74], [2.14, 1.55, 0.25], [9.45, 3.85, 3.2], [1.08, 2.64, 4.22], [2.23, 8.46, 1.64], [3.57, 6.53, 2.64], [8.62, 10.42, 10.51], [2.85, 0.94, 8.1], [6.67, 5.97, 9.53], [6.34, 10.89, 4.76], [0.1, 2.94, 1.39]], "La": [[7.01, 5.3, 6.26], [9.44, 7.77, 7.58], [0.8, 7.0, 4.66], [4.6, 3.3, 0.92], [3.5, 0.5, 3.51]], "N": [[0.73, 0.86, 4.18], [0.68, 2.88, 6.06], [10.65, 5.89, 6.41], [9.28, 2.57, 1.83], [7.85, 5.98, 0.03], [1.95, 3.47, 0.62], [1.82, 0.8, 9.59], [6.98, 1.93, 7.23], [6.82, 3.69, 1.84], [8.82, 3.62, 4.91], [1.74, 6.67, 2.31], [9.49, 0.81, 6.55], [3.04, 5.11, 5.65], [4.1, 8.0, 1.6], [3.57, 2.56, 7.44], [7.54, 1.21, 4.0], [3.69, 4.75, 2.62], [1.31, 8.87, 0.15], [0.44, 3.89, 3.04], [6.98, 7.27, 2.36]], "O": [[5.65, 9.81, 3.56], [7.39, 7.02, 8.28], [3.73, 8.25, 9.46], [5.09, 6.63, 6.86], [8.83, 5.45, 2.77], [3.65, 1.04, 0.94], [2.01, 6.2, 10.01], [7.82, 0.64, 0.74], [7.65, 10.46, 8.99], [4.94, 0.73, 5.43], [8.78, 8.82, 0.24], [8.53, 3.27, 10.01], [6.44, 4.52, 8.52], [4.44, 7.19, 4.08], [2.87, 2.72, 4.51], [6.26, 2.3, 10.3], [1.08, 8.88, 8.52], [9.95, 7.81, 3.39], [9.46, 3.95, 7.69], [1.1, 4.11, 8.73], [9.73, 10.56, 2.51], [1.79, 9.72, 2.78], [10.07, 6.14, 9.27], [1.7, 0.1, 6.86], [0.8, 1.22, 1.36], [7.16, 10.12, 6.17], [0.02, 8.87, 6.02], [4.51, 0.18, 8.14], [2.67, 8.13, 6.13], [10.62, 4.53, 0.28], [5.74, 3.92, 4.69], [5.09, 5.95, 10.35], [8.03, 7.17, 5.29], [4.98, 2.06, 2.87], [6.13, 8.49, 10.63], [10.18, 10.85, 9.89]], "Sr": [[5.61, 8.8, 7.82], [3.8, 5.07, 8.38], [10.49, 7.26, 1.03], [5.34, 10.93, 10.49], [10.56, 2.02, 8.74], [9.23, 9.77, 4.69]]}}, "density": {"method": "The volume that VASP's r²SCAN+rVV10 gave after the learned potential's quench.", "known_error": "It was 4% from the measured density (root mean square) in 45 oxide glasses and dense films.", "g_per_cm3": 3.82}, "thermal_conductivity": {"method": "Calculated by the harmonic theory of Allen and Feldman, in r²SCAN+rVV10 without spin, by our plane-wave PAW DFT code. That relaxed the cell's atoms again at its volume, to 0.003 eV/Å, and found its force constants by perturbation theory, at 500 eV and Γ. They were interpolated to 4×4×4 wavevectors, with the long-ranged forces of the Born charges. A mode's diffusivity sums its couplings to the others by the heat flux, and we gave that sum's delta function a Gaussian's standard deviation of 1.3 meV, which is four spacings of the lower half of the modes. The modes have Bose–Einstein statistics, and the structure is frozen at every temperature. Anharmonicity, the long free paths of sound waves, any electrons' heat and a film's interfaces are left out.", "known_error": "It usually reads low, and it failed its check on films. For about 55 bulk oxide glasses at room temperature, it gave a median 0.8 of the measured value, and 0.65 to 1.1 for eight in ten. About a quarter of those were measured as diffusivities, which we multiplied by our own heat capacities. For 19 oxide and nitride films the median was 0.8 too, but that range was 0.5 to 1.6, and it predicted the changes between one laboratory's films no better than assuming none. In–Zn and In–Ga–Zn oxides read 0.45 to 0.75, and no oxide of Hf or Zr could be checked. Other temperatures are nearly unchecked, and the cold values can be much lower still, as Si₃N₄'s was at 100 K.", "at_300_k_w_per_m_k": 0.924, "along_x_y_and_z_at_300_k_w_per_m_k": [0.894, 0.887, 0.992], "by_temperature_w_per_m_k": {"100 K": 0.39, "150 K": 0.589, "200 K": 0.737, "250 K": 0.845, "300 K": 0.924, "400 K": 1.03, "500 K": 1.08, "600 K": 1.12}}, "dielectric_response": {"method": "Perturbation theory in r²SCAN+rVV10 by our DFT code, on a shifted 2×2×2 mesh, with the ions' part from the harmonic modes at Γ. One soft mode can dominate that part in a cell.", "known_error": "These weren't themselves checked against measurements. In 356 oxide cells both constants were a median 2% above those of a method in VASP, whose static constant erred by about 25% against measured oxides. That one was 1.6 to 1.8 times too high for five of nine films with much La or Zr, and only 0.4 to 0.6 of the four highest measured constants, those of Nb₂O₅, SrTa₂O₆, LaLuO₃ and a bismuth borate.", "electronic_dielectric_constant": 3.57, "static_dielectric_constant": 10.6, "mean_born_charges_e": {"Al": 2.52, "La": 3.87, "N": -2.38, "O": -2.09, "Sr": 2.53}}, "run_times": ["r²SCAN+rVV10 relaxation, perturbation theory with a field and Allen–Feldman sums in our DFT code (102 atoms): 421 s on 16 vCPUs (AMD EPYC)."]}